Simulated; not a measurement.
{"material": "amorphous SiO₂/largely crystalline HfO₂ with an oxide layer of 50% Al and 50% Tm", "family": "dipole layers between amorphous silica and largely crystalline hafnia", "design": {"dopant": "Tm", "codopant": "Al", "share": 50}, "added_cations_1e14_per_cm2": {"Al": 3.63, "Tm": 3.63}, "method": "Learned potentials made this structure. NEP89 quenched the two films, and PET-MAD relaxed them, and then, with every mass set to 25 u, melted the middle of the stack at 5000 K, held it at 3200 K for 4.5 ps, cooled it to 1400 K in 9 ps and then to 100 K, and relaxed it. r²SCAN in our DFT code at 500 eV (PAW, Γ point, dipole correction) then relaxed it for up to 12 steps, towards 0.12 eV/Å. Atoms tagged 0 stayed where the potentials put them, and those tagged 2 moved as one body. The undoped stacks' and crystalline oxides' values were calculated beforehand in our DFT code, with the same PAW files. A threshold shift is the vacuum step of a blank, which is the same stack with a layer of HfO₂, less this stack's. The learned potential is poor for open 4f shells, so it melted Lu in place of Tm, and only the DFT relaxation tells the two apart. There Tm is trivalent, with its 4f electrons held in the core, so their levels are left out of the gap.", "check_against_measurements": "This method missed its check: for six elements, differences between mean shifts were 0.32 V off, where 0.25 was allowed and predicting no change gives 0.44. That supports a large change's direction, and not its size. The other quantities are unchecked. Measured with Al alone, in other stacks: +40 mV for each 10¹⁴/cm² (Suarez-Segovia et al., IEEE Electron Device Letters), and +0.12 V for 0.56 nm of its oxide (Zheng et al., IEEE Transactions on Electron Devices, 2022). No measured shift was compared for Tm.", "limits": "There is no silicon channel, gate metal or fixed charge, and the layer was put at the interface by hand. The potentials have no explicit long-range electrostatics. PET-MAD's energies favour large dipoles more than r²SCAN's do, so it probably exaggerates differences between layers. The slab's free faces can set its gap. The melt's height is fixed by an assumed volume for each oxide, which the added thickness mostly repeats.", "note": "This is one small glass. Its step scatters from glass to glass by 0.6 to 1.2 V, depending on the layer, so only the mean of many is a prediction. A state's shares are as our DFT code divides it among the atoms, and another division would give other shares.", "caution": "Some of these results are doubtful; see the notes after them.", "zero_of_the_shifts": "The blank only adds HfO₂ to HfO₂, which should shift nothing, yet its vacuum step lies 0.26 ± 0.05 V from that of the stack with no layer, for an unknown cause. So the zero of these shifts is unsure by about that much, and those from the blank were mostly more negative than the measured ones. This layer's mean shift is negative from the blank and positive from the stack with no layer, so the calculation doesn't show which way it moves a threshold.", "threshold_shift_of_all_cells_V": {"mean": -0.088, "standard_error": 0.086, "cells": 127, "mean_from_the_stack_with_no_layer": 0.173}, "r2SCAN": {"vacuum_step_hafnia_less_silica_eV": -1.537, "slab_gap_eV": 4.377, "highest_filled_state_shares": {"O": 0.95, "Si": 0.01, "Hf": 0.03, "Tm": 0.0, "Al": 0.01}, "lowest_empty_state_shares": {"O": 0.41, "Si": 0.0, "Hf": 0.52, "Tm": 0.07, "Al": 0.01}, "threshold_shift_V": -0.321, "largest_force_left_eV_per_angstrom": 0.106, "dopants": {"Al": {"effective_coordination_number": 4.17, "oxygen_bond_angstrom": 1.783, "share_of_its_oxygens_on_Si": 0.15, "share_of_its_oxygens_on_Hf": 0.69}, "Tm": {"effective_coordination_number": 4.88, "oxygen_bond_angstrom": 2.216, "share_of_its_oxygens_on_Si": 0.3, "share_of_its_oxygens_on_Hf": 0.65}}, "Si_O_Si_bridges": 44, "oxygens_on_one_Si": 8, "O_O_bonds": 0}, "structure_from_the_learned_potentials": {"cell_angstrom": [10.5, 10.5, 29.0], "elements": "O O Si O Si O O O O O Si Si O O O O O O O Si O O Si O O O O O Si O O O O Si O Si O Si O O Si O O O Si O O O Si O Si Si Si Si Si O O O O O O O O O Si Si Si Si O Si O Si Hf O O O Hf Hf O O O O O O Hf Hf O O O O O O O O O O O O O O O Hf Hf O O Hf Hf O O Hf Hf O O O Hf O O Hf Hf Hf O Hf O O O O O Hf O O Hf Hf O Hf O O O O Hf Hf O O Hf Hf O O Tm O Tm O O O O O Al Tm O O O Al Al O Al Tm", "tags": "00010011011110000011101100110101000001010110010010111111110011111000000011221221212122212111122122222211211112222122112211212112221121111212111211111111111111111111", "positions_angstrom": [[3.497, 2.172, 6.303], [4.709, 10.22, 8.63], [0.591, 2.062, 8.665], [7.425, 2.563, 9.271], [2.102, 1.363, 6.313], [1.678, 7.81, 5.205], [0.813, 2.08, 10.261], [4.327, 4.654, 12.848], [9.574, 1.588, 8.321], [8.517, 0.586, 10.616], [6.966, 4.013, 9.776], [9.466, 5.236, 11.474], [5.672, 3.968, 10.725], [1.025, 2.388, 5.647], [9.637, 4.157, 6.396], [4.038, 8.484, 5.857], [7.383, 0.137, 8.272], [5.687, 0.768, 6.463], [4.183, 7.456, 13.467], [4.199, 4.361, 11.288], [10.253, 6.028, 10.281], [10.448, 8.305, 8.938], [4.52, 1.015, 9.565], [8.208, 4.53, 10.706], [1.365, 6.654, 7.585], [8.922, 6.267, 8.016], [8.183, 7.637, 10.228], [2.316, 7.752, 9.855], [2.509, 8.99, 5.963], [8.797, 9.112, 12.323], [2.26, 10.498, 5.438], [3.113, 3.15, 11.165], [4.19, 7.248, 8.234], [8.236, 1.189, 9.14], [9.948, 6.637, 5.67], [6.011, 10.142, 7.604], [7.526, 5.428, 5.976], [3.747, 6.998, 9.76], [5.747, 3.474, 6.378], [3.046, 0.815, 10.135], [4.978, 2.168, 6.917], [8.859, 6.416, 12.452], [10.447, 4.296, 12.351], [4.911, 2.234, 8.56], [9.001, 5.64, 6.524], [6.609, 7.724, 12.529], [5.216, 6.1, 6.338], [1.629, 1.094, 7.861], [2.207, 1.835, 11.059], [0.963, 3.523, 8.025], [5.053, 8.132, 12.26], [9.438, 7.07, 9.321], [5.467, 0.634, 12.363], [0.576, 4.518, 13.893], [8.107, 7.721, 11.869], [3.616, 5.481, 10.255], [4.787, 7.699, 10.754], [1.978, 1.122, 12.469], [6.573, 4.87, 8.43], [2.074, 9.091, 7.516], [7.032, 0.493, 12.891], [5.518, 1.153, 10.842], [9.524, 1.059, 13.051], [1.337, 5.934, 13.932], [8.502, 0.197, 12.175], [6.244, 4.941, 6.823], [4.938, 7.596, 6.865], [1.471, 7.997, 8.511], [6.199, 8.6, 7.138], [1.042, 6.544, 5.986], [1.518, 5.007, 5.703], [0.704, 3.779, 6.422], [6.258, 3.745, 19.714], [3.1, 5.025, 17.933], [6.347, 6.503, 21.98], [9.847, 3.98, 21.79], [4.59, 6.382, 17.76], [8.096, 5.388, 22.272], [8.092, 9.267, 23.726], [6.018, 3.034, 15.474], [6.346, 3.979, 21.788], [1.261, 7.775, 16.591], [2.846, 6.502, 21.981], [8.104, 0.926, 16.337], [4.596, 5.389, 22.272], [1.095, 0.14, 22.258], [8.099, 6.828, 23.792], [8.357, 7.991, 19.469], [9.845, 1.26, 21.972], [4.615, 5.14, 20.157], [9.919, 3.092, 17.424], [6.019, 4.825, 17.972], [0.565, 9.445, 14.504], [4.594, 9.268, 23.73], [4.596, 6.827, 23.795], [1.37, 5.257, 19.996], [6.343, 9.231, 21.776], [4.594, 4.014, 23.741], [9.846, 6.506, 21.97], [4.594, 1.572, 23.786], [9.846, 9.234, 21.774], [6.347, 7.978, 23.362], [2.922, 4.014, 19.698], [4.483, 10.226, 19.898], [2.846, 9.229, 21.776], [1.088, 9.77, 16.568], [9.876, 9.291, 19.702], [5.774, 9.058, 15.111], [4.55, 2.589, 19.476], [1.095, 5.388, 22.271], [9.846, 7.976, 23.357], [1.097, 4.014, 23.743], [1.095, 1.572, 23.789], [6.164, 7.541, 18.293], [2.846, 7.977, 23.363], [2.845, 1.255, 21.97], [4.84, 1.516, 13.542], [3.825, 1.335, 18.104], [9.846, 2.722, 23.37], [6.345, 2.721, 23.368], [1.038, 4.939, 16.668], [1.476, 3.003, 16.664], [8.094, 4.014, 23.744], [2.076, 2.478, 18.576], [2.844, 3.978, 21.787], [8.194, 0.078, 19.948], [0.881, 8.007, 19.362], [4.594, 0.139, 22.256], [1.091, 6.827, 23.792], [6.345, 1.255, 21.974], [0.734, 0.84, 13.94], [7.892, 6.289, 18.487], [8.095, 1.572, 23.79], [2.648, 9.146, 19.712], [7.321, 2.405, 18.783], [9.822, 6.07, 17.993], [1.101, 10.409, 20.225], [1.094, 9.267, 23.728], [1.339, 6.349, 18.213], [8.095, 0.142, 22.257], [2.835, 9.854, 15.328], [7.785, 5.15, 20.059], [8.856, 1.499, 17.962], [2.846, 2.721, 23.366], [8.023, 5.245, 16.595], [2.592, 10.188, 17.939], [6.492, 9.276, 19.581], [9.822, 4.319, 14.879], [2.062, 7.734, 14.572], [3.292, 7.456, 18.849], [5.477, 5.798, 15.638], [5.152, 0.228, 17.011], [1.664, 3.279, 14.364], [3.427, 2.396, 16.395], [6.507, 4.498, 16.24], [4.069, 3.281, 14.388], [3.97, 7.658, 16.219], [4.758, 9.702, 12.354], [10.082, 10.249, 17.92], [9.722, 4.759, 16.596], [5.229, 7.369, 14.914], [0.746, 1.24, 15.918], [4.322, 9.438, 16.108], [6.406, 0.888, 15.265]]}, "structure_after_r2SCAN": {"cell_angstrom": [10.5, 10.5, 29.0], "elements": "O O Si O Si O O O O O Si Si O O O O O O O Si O O Si O O O O O Si O O O O Si O Si O Si O O Si O O O Si O O O Si O Si Si Si Si Si O O O O O O O O O Si Si Si Si O Si O Si Hf O O O Hf Hf O O O O O O Hf Hf O O O O O O O O O O O O O O O Hf Hf O O Hf Hf O O Hf Hf O O O Hf O O Hf Hf Hf O Hf O O O O O Hf O O Hf Hf O Hf O O O O Hf Hf O O Hf Hf O O Tm O Tm O O O O O Al Tm O O O Al Al O Al Tm", "tags": "00010011011110000011101100110101000001010110010010111111110011111000000011221221212122212111122122222211211112222122112211212112221121111212111211111111111111111111", "positions_angstrom": [[3.497, 2.172, 6.303], [4.709, 10.22, 8.63], [0.591, 2.062, 8.665], [7.434, 2.568, 9.282], [2.102, 1.363, 6.313], [1.678, 7.81, 5.205], [0.846, 2.1, 10.256], [4.295, 4.804, 12.798], [9.574, 1.588, 8.321], [8.541, 0.565, 10.596], [6.979, 4.022, 9.776], [9.461, 5.28, 11.462], [5.704, 4.007, 10.75], [1.025, 2.388, 5.647], [9.637, 4.157, 6.396], [4.038, 8.484, 5.857], [7.383, 0.137, 8.272], [5.687, 0.768, 6.463], [4.185, 7.625, 13.476], [4.218, 4.414, 11.256], [10.249, 6.068, 10.276], [10.448, 8.305, 8.938], [4.54, 1.019, 9.568], [8.229, 4.545, 10.689], [1.365, 6.654, 7.585], [8.922, 6.267, 8.016], [8.178, 7.681, 10.215], [2.308, 7.756, 9.86], [2.509, 8.99, 5.963], [8.837, 9.149, 12.331], [2.26, 10.498, 5.438], [3.164, 3.18, 11.15], [4.19, 7.248, 8.234], [8.236, 1.189, 9.14], [9.948, 6.637, 5.67], [6.011, 10.142, 7.604], [7.526, 5.428, 5.976], [3.744, 7.018, 9.753], [5.747, 3.474, 6.378], [3.076, 0.826, 10.164], [4.978, 2.168, 6.917], [8.825, 6.45, 12.433], [10.472, 4.385, 12.344], [4.911, 2.234, 8.56], [9.001, 5.64, 6.524], [6.614, 7.833, 12.508], [5.216, 6.1, 6.338], [1.629, 1.094, 7.861], [2.242, 1.877, 11.056], [0.963, 3.523, 8.025], [5.057, 8.222, 12.235], [9.426, 7.091, 9.312], [5.518, 0.708, 12.338], [0.583, 4.712, 13.864], [8.111, 7.778, 11.855], [3.631, 5.487, 10.188], [4.769, 7.722, 10.758], [2.02, 1.228, 12.496], [6.573, 4.87, 8.43], [2.074, 9.091, 7.516], [7.074, 0.552, 12.875], [5.572, 1.199, 10.81], [9.558, 1.147, 12.989], [1.32, 6.142, 13.867], [8.539, 0.235, 12.166], [6.244, 4.941, 6.823], [4.938, 7.596, 6.865], [1.471, 7.997, 8.511], [6.199, 8.6, 7.138], [1.042, 6.544, 5.986], [1.518, 5.007, 5.703], [0.704, 3.779, 6.422], [6.244, 4.026, 19.668], [3.081, 5.296, 17.883], [6.321, 6.782, 21.929], [9.821, 4.259, 21.739], [4.577, 6.652, 17.725], [8.07, 5.667, 22.221], [8.066, 9.546, 23.675], [5.979, 3.289, 15.418], [6.32, 4.258, 21.737], [1.261, 8.021, 16.539], [2.82, 6.781, 21.93], [8.123, 1.21, 16.33], [4.57, 5.668, 22.221], [1.069, 0.419, 22.207], [8.073, 7.107, 23.741], [8.33, 8.264, 19.406], [9.819, 1.538, 21.921], [4.594, 5.43, 20.103], [9.924, 3.373, 17.418], [6.003, 5.087, 17.929], [0.527, 9.68, 14.517], [4.568, 9.547, 23.678], [4.57, 7.106, 23.744], [1.354, 5.535, 19.948], [6.317, 9.51, 21.725], [4.568, 4.293, 23.69], [9.82, 6.784, 21.919], [4.568, 1.851, 23.735], [9.82, 9.513, 21.723], [6.321, 8.256, 23.311], [2.908, 4.293, 19.65], [4.448, 10.523, 19.86], [2.82, 9.508, 21.724], [1.061, 10.016, 16.564], [9.852, 9.554, 19.658], [5.742, 9.345, 15.072], [4.542, 2.877, 19.43], [1.069, 5.667, 22.22], [9.82, 8.255, 23.306], [1.071, 4.293, 23.692], [1.069, 1.85, 23.738], [6.144, 7.813, 18.238], [2.82, 8.256, 23.312], [2.819, 1.534, 21.919], [4.905, 1.64, 13.488], [3.81, 1.604, 18.082], [9.82, 3.0, 23.319], [6.32, 3.0, 23.317], [1.028, 5.201, 16.62], [1.453, 3.262, 16.634], [8.068, 4.293, 23.693], [2.071, 2.742, 18.541], [2.818, 4.257, 21.736], [8.178, 0.357, 19.903], [0.862, 8.294, 19.288], [4.568, 0.418, 22.205], [1.065, 7.106, 23.741], [6.319, 1.534, 21.923], [0.74, 1.062, 13.951], [7.876, 6.561, 18.429], [8.069, 1.851, 23.739], [2.625, 9.415, 19.669], [7.318, 2.692, 18.753], [9.803, 6.348, 17.932], [1.076, 10.682, 20.173], [1.068, 9.546, 23.677], [1.319, 6.615, 18.166], [8.07, 0.421, 22.206], [2.799, 10.14, 15.277], [7.76, 5.445, 20.013], [8.866, 1.783, 17.959], [2.82, 3.0, 23.315], [8.008, 5.476, 16.545], [2.593, 10.442, 17.887], [6.472, 9.559, 19.51], [9.836, 4.515, 14.858], [2.034, 7.971, 14.529], [3.279, 7.73, 18.815], [5.477, 6.096, 15.65], [5.152, 0.5, 16.983], [1.669, 3.479, 14.336], [3.408, 2.637, 16.361], [6.48, 4.753, 16.193], [4.04, 3.393, 14.311], [3.947, 7.957, 16.194], [4.774, 9.796, 12.287], [10.047, 10.508, 17.882], [9.71, 5.023, 16.557], [5.222, 7.65, 14.924], [0.715, 1.487, 15.92], [4.281, 9.739, 16.065], [6.437, 1.122, 15.235]]}, "notes_on_the_results": {"known_limit": "Where our DFT code holds a lanthanide's 4f shell in the core, it uses pslibrary's PAW files with an added f projector. That projector was set by agreement with VASP, so a repeat in VASP isn't wholly independent. "}, "run_times": ["melt and quench of 2 cells with the learned potential PET-MAD, 64 runs (164 atoms): 3,037 to 5,929 s each on 4 vCPUs (AMD EPYC, Intel Xeon).", "r²SCAN relaxation in our DFT code, 127 runs (164 atoms): 94 to 840 s each on 16 vCPUs (AMD EPYC, Intel Xeon).", "HSE06 single point in our DFT code, 4 runs (164 atoms): 530 to 1,198 s each on 16 vCPUs (AMD EPYC, Intel Xeon)."]}